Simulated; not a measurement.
{"series": "The Σ83 (119)[1-10] symmetric tilt boundary in rock salt crystals", "what_changes": "the crystal", "about": "These values are gathered from the members' own records, and the series may have further members that aren't given here. A pair of members is compared in the methods that have both. The methods disagree on it if two put it in opposite orders, each by more than any stated margin, and it's otherwise too close to tell if one is within that margin. Signs are counted likewise. A percentage is null where the mean size is within the margin. Agreement between methods doesn't show that they're right.", "quantities": [{"quantity": "the boundary's energy, in J/m²"}, {"quantity": "the work of separation, in J/m²"}, {"quantity": "the excess volume, in Å³/Å²", "methods_and_checks": [{"for": ["HfN", "TaC", "TiC", "ZrN"], "about": "DFT at 0 K in the DFT code, on the lowest form that a search with potentials found, but for any that was set aside. r²SCAN relaxed it, and PBEsol and RPBE are single points, scaled to their own bulk volumes. The boundary has the crystal's own composition. The parted faces keep the boundary's repeat, with no larger reconstruction, and may keep part of the boundary. A larger repeat or a further search may find a weaker cut. Our energies of conducting compounds' boundaries have no lab check, as we found no usable measurement."}, {"for": ["MgO"], "about": "DFT at 0 K in the DFT code, on the lowest form that a search with potentials found, but for any that was set aside. r²SCAN relaxed it, and HSE06 and PBEsol are single points, scaled to their own bulk volumes. The boundary has the crystal's own composition. The parted faces keep the boundary's repeat, or a small multiple of it, with no larger reconstruction, and may keep part of the boundary. A larger repeat or a further search may find a weaker cut. Too few measurements could be compared to pass or fail our energies of oxides' boundaries. The mean error of r²SCAN was 0.83 J/m² for 2 loosely measured polycrystals, MgO and Al₂O₃ (45% of their size). Two or three ordered boundaries stood for each."}, {"for": ["TiN"], "about": "DFT at 0 K in the DFT code, on the lowest form that a search with potentials found, but for any that was set aside. r²SCAN relaxed it, and PBEsol and RPBE are single points, scaled to their own bulk volumes. The boundary has the crystal's own composition. The parted faces keep the boundary's repeat, or a small multiple of it, with no larger reconstruction, and may keep part of the boundary. A larger repeat or a further search may find a weaker cut. Our energies of conducting compounds' boundaries have no lab check, as we found no usable measurement."}], "members": [{"member": "HfN", "note": "The grains are distorted even in their middles (an atom's neighbours lie up to 0.18 Å from their places), so the two boundaries interact. ", "r²SCAN": 0.87}, {"member": "MgO", "r²SCAN": 1.07}, {"member": "TaC", "r²SCAN": 0.53}, {"member": "TiC", "note": "Few or none of the search's random starts led straight to this form, so a lower one may well exist.", "r²SCAN": 0.5}, {"member": "TiN", "r²SCAN": 1.06}, {"member": "ZrN", "r²SCAN": 1.06}]}]}